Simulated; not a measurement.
{"formula": "RaTi(AsO4)2", "space_group": "C2/m", "property": "relaxed structure and formation energy", "method": {"name": "r²SCAN", "program": "dft", "known_error": "On oxides and halides in our tests, it missed measured formation enthalpies by 0.07 eV per atom and volumes by 1% on average."}, "notes": ["A learned potential took the relaxation's first steps, and DFT finished it. No distortion of lower symmetry was looked for, except any that an order of spins or orbitals brings, so the crystal may be unstable against one.", "The values with spin–orbit coupling rest on a further run, with no atom moved. All the others leave it out.", "The hull is built from a list of measured and predicted phases of these elements, in the same method. Most of those were relaxed by a learned potential and then loosely by DFT, which in a few left the potential's cell as it was.", "In our tests the cohesive energies of 22 transition metals missed by 0.4 eV per atom on average, and a compound carries its elements' errors in proportion.", "A label such as O1 counts that element's sites, in the structure's order.", "The formation energy is relative to bcc Ra, ω-Ti (lower in r²SCAN than its usual form), black As (not its usual form) and O₂ molecules.", "Our list of phases has no other structure of this formula, so none was compared.", "Nearly all the compounds of Ra from which the hull is built are copies of like elements' compounds, so a missing competing phase is likelier than usual.", "Radium has no stable isotope, so this crystal is radioactive.", "In a wide-gap oxide of Ti, V, Nb, Ta, Mo or W, the gap in r²SCAN is typically 0 to 15% below the measured edge of absorption, by our tests."], "structure": {"cell": {"a": 8.46, "b": 5.445, "c": 8.013, "beta": 94.66}, "sites": [["Ra", "2a", 0, 0, 0], ["Ti", "2c", 0, 0, 0.5], ["As", "4i", 0.3699, 0, 0.7], ["O", "4i", 0.2239, 0, 0.5448], ["O", "4i", 0.3151, 0, 0.8946], ["O", "8j", 0.0148, 0.2483, 0.3228]], "relaxed_in": "r²SCAN", "before_relaxation": {"source": "a guess, made by putting other elements into another crystal's structure, with its cell estimated from like compounds, by learned potentials and a fit to DFT's volumes", "space_group": "C2/m", "cell": {"a": 8.53, "b": 5.48, "c": 7.973, "beta": 93.54}, "sites": [["Ra", "2a", 0, 0, 0], ["Ti", "2c", 0, 0, 0.5], ["As", "4i", 0.3656, 0, 0.7024], ["O", "4i", 0.2209, 0, 0.5489], ["O", "4i", 0.3106, 0, 0.8997], ["O", "8j", 0.0201, 0.2485, 0.3223]]}}, "values": {"formation_energy_eV_per_atom": -2.272, "energy_above_hull_meV_per_atom": 0, "cohesive_energy_eV_per_atom": 5.16, "band_gap_eV": 3.1, "gap_is_direct": false, "least_direct_gap_eV": 3.11, "density_g_per_cm3": 4.98, "volume_Å3_per_atom": 15.33, "magnetic_order": "none", "formation_energy_with_spin_orbit_eV_per_atom": -2.271, "band_gap_with_spin_orbit_eV": 3.1, "least_direct_gap_with_spin_orbit_eV": 3.11, "dimensions_of_bonding": 3, "is_polar": false, "nearest_neighbours_Å": {"As–O": 1.66, "Ti–O": 1.9, "Ra–O": 2.86}, "neighbours": {"Ra": "10 O (2 at 2.86, 4 at 2.91 and 4 at 3.22 Å)", "Ti": "6 O (2 at 1.90 and 4 at 1.97 Å) [TiO₆ octahedron, angles 87 to 93°]", "As": "4 O (1 at 1.66, 1 at 1.68 and 2 at 1.70 Å) [AsO₄ tetrahedron, angles 107 to 117°]", "O1": "1 As at 1.68 Å and 1 Ti at 1.90 Å (As–O–Ti 143°)", "O2": "1 As at 1.66 Å and 3 Ra (1 at 2.86 and 2 at 3.22 Å)", "O3": "1 As at 1.70 Å, 1 Ti at 1.97 Å (As–O–Ti 134°) and 1 Ra at 2.91 Å"}, "lowest_mixture_of_other_formulas": [{"formula": "RaAs2O6", "space_group": "C2/c", "share_of_atoms": 0.75, "formation_energy_eV_per_atom": -1.876, "structure_is_by_analogy": true}, {"formula": "TiO2", "space_group": "I4_1/amd", "share_of_atoms": 0.25, "formation_energy_eV_per_atom": -3.326, "structure_is_from": "the Materials Project"}], "energy_above_that_mixture_meV_per_atom": -34}, "notes_on_the_results": {"notes": ["Through its 10 O, Ra shares edges with 6 Ra, 2 Ti and 4 As, and corners with 2 As. Through its 6 O, Ti shares edges with 2 Ra, and corners with 6 As. Through its 4 O, As shares edges with 2 Ra, and corners with 1 Ra and 3 Ti.", "The TiO₂ in the mixture lies 14 meV per atom below its usual form, which is in space group P4_2/mnm (COD 9001681).", "The relaxed crystal is itself among the listed phases, one built by analogy with a form of BaTiAs₂O₈.", "No moments survive from a start with parallel spins.", "The band gap is indirect, from the zone-boundary point k = (1, 0, 0) to the zone-boundary point k = (1, 0, −0.5). The least direct gap lies at the zone-boundary point k = (1, 0, 0). Here k is in the reciprocal axes of the conventional cell."]}, "run_times": {"relaxation_and_ground_state": ["The learned potential PET-MAD, first guess at the structure, which DFT may not use (12 atoms): 14 s on 4 vCPUs (Intel Xeon).", "r²SCAN single point, 3 runs (12 atoms): from 12 s (36 k-points) to 44 s (48 k-points, spin-polarised) on 4 vCPUs (Intel Xeon), summing to 97 s.", "r²SCAN relaxation (12 atoms, 48 k-points, 8 steps): 71 s on 4 vCPUs (Intel Xeon).", "r²SCAN single point with band energies (12 atoms, 48 k-points, bands at 102 k-points): 8 s on 16 vCPUs (Intel Xeon).", "r²SCAN single point with band energies, 2 runs (12 atoms, 48 k-points): 17 s (bands at 31 k-points) and 17 s (bands at 10 k-points) on 4 vCPUs (Intel Xeon).", "r²SCAN+SOC single point with band energies (12 atoms, 36 k-points, bands at 9 k-points): 24 s on 16 vCPUs (Intel Xeon).", "Together these used 23 vCPU-minutes."]}}